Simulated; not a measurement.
{"formula": "Ba2Al2Si3", "space_group": "C2/m", "property": "optical response and colour of a metal", "method": {"name": "r²SCAN", "program": "dft", "known_error": "In our tests on 21 metals, its reflectance near 633 nm missed the measured one by 4 percentage points in the median, but by 19 to 28 in copper, TiN and AuAl₂, and in an earlier test by 38 in VN."}, "notes": ["The spectrum is that of independent particles, without local fields or spin–orbit coupling. The free electrons' damping isn't calculated, but taken as 0.1 eV. The transitions between bands are smeared by 0.1 eV, and their lifetimes, which would smooth peaks and dips, are left out.", "A reflectance is a flat surface's at normal incidence, and the colour is that of its mirror reflection in daylight. They and ε are means over polarisations. The film is free-standing and has that mean ε, and the sunlight is AM1.5G. The sphere is far smaller than the wavelength, and a value for a range is a mean over photon energy.", "The lowest plasmon is taken as the first energy at which ε₁ rises through zero with an ε₂ under 2, or under 5 if that zero is sharp. The strongest peak of energy loss can lie far higher. Over 8 eV ε₁ often grazes zero, so the plasmon can be many eV wide, and another zero could have counted. Its energy hasn't been tested against measurement."], "structure": {"cell": {"a": 17.476, "b": 4.294, "c": 12.352, "beta": 125.32}, "sites": [["Ba", "4i", 0.1213, 0, 0.4578], ["Ba", "4i", 0.2339, 0, 0.8386], ["Al", "4i", 0.0782, 0, 0.133], ["Al", "4i", 0.4672, 0, 0.1959], ["Si", "4i", 0.0968, 0, 0.9422], ["Si", "4i", 0.3632, 0, 0.731], ["Si", "4i", 0.4413, 0, 0.3886]], "relaxed_in": "r²SCAN", "starting_structure": "a calculated one from the Alexandria database"}, "values": {"unscreened_plasma_energy_of_free_electrons_eV": 1.79, "least_unscreened_plasma_energy_over_polarisations_eV": 1.08, "polarisation_of_plasmon_and_onset": "in the direction in which the crystal conducts best", "lowest_plasmon_eV": 11.88, "interband_onset_eV": null, "reflectance_percent": {"450 nm": 44, "550 nm": 41, "633 nm": 43, "650 nm": 43}, "permittivity_at_633_nm": {"ε1": 10, "ε2": 15}, "interband_ε2": {"0.5 eV": 10, "0.75 eV": 9.5, "1 eV": 9.0, "1.25 eV": 10, "1.5 eV": 12, "2 eV": 14, "3 eV": 16, "5 eV": 7.5}, "colour_CIELAB": {"L*": 71, "a*": 3, "b*": -2, "C*": 3}, "sunlight_absorbed_by_an_opaque_piece_percent": 58, "daylight_through_a_10_nm_film_percent": 31, "width_of_hyperbolic_range_eV": 0.0, "absorption_of_a_small_sphere_in_water_um2_per_um3": {"400 to 700 nm": 11, "700 to 1350 nm": 4.0}, "mean_interband_ε2_from_800_to_2500_nm": 10}, "ground_state": {"method": "r²SCAN", "program": "dft", "energy_above_hull_meV_per_atom": 68, "magnetic_order": "none"}, "notes_on_the_results": {"notes": ["The free electrons' plasma energy is 1.79 eV (2.1 at 6° from c, 2.0 along b and 1.1 nearly perpendicular to the bc plane). The plasmon is given for light polarised in the direction in which the crystal conducts best. That polarisation's ε₁ first rises through zero at 0.50 eV, but with an ε₂ of 17 that is too damped to count as a plasmon. The lowest zero that is sharp, or has little loss, is the plasmon at 11.88 eV.", "Up to 8 eV, the mean ε₂ of the transitions between bands has a local peak of 16 at 3.1 eV. For light polarised in the direction in which the crystal conducts best, the ε₂ of the transitions between bands is already over 1 at 0.3 eV, the lowest energy that is looked at, so no onset is given. A clear window, in which it stays under 1 just above the plasmon, is looked for only where the plasmon lies under 5 eV.", "At 633 nm, depending on the polarisation, the reflectance runs from 40 to 48%, a contrast of 8 points.", "The absorption of a small sphere of it in water has no strong, clear peak between 0.5 and 5 eV, but rises to 69 μm² per μm³ by 5 eV. The sphere's plasmon needs ε₁ near −3.5 and a small ε₂.", "From 3.37 eV to 4.09 eV, ε₁ is negative for one polarisation and positive for another, and that is the widest of several such stretches. But to count as hyperbolic it has to be larger in size than ε₂ in both, and no such range is 0.05 eV wide. Within that stretch it comes nearest at 3.92 eV, where ε is −3.7 + 14i along b and 4.7 + 18i at 19° from a."]}, "run_times": {"this_property": ["r²SCAN single point with independent-particle optics (14 atoms, 180 k-points, 163 bands, k·p interpolation between the k-points): 68 s on 16 vCPUs (Intel Xeon)."]}}